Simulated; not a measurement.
{"formula": "OsAl2", "space_group": "I4/mmm", "property": "effective masses", "method": {"name": "r²SCAN without spin–orbit coupling or phonons, as the bare bands' conductivity masses, averaged over each edge's carriers at 300 K", "program": "Our DFT code and BoltzTraP2 26.3.1", "known_error": "We have no test on the edges of a gap that may lie between d levels, whose masses depend strongly on the functional."}, "notes": ["A carrier's mass is the harmonic mean over directions.", "The distance to the next band is the least at one k-point, among the states within 0.1 eV of the edge.", "Spin–orbit coupling on its heavy atoms can change the masses markedly.", "Coordinates of k are in the reciprocal axes of the conventional cell.", "The remaining notes are on the crystal's structure and ground state.", "In an intermetallic compound, boride, carbide or silicide of a transition metal, the gap in r²SCAN can be too wide as well as too narrow."], "caution": "Some of these results are doubtful; see the notes after them.", "structure": {"cell": {"a": 3.157, "c": 8.31}, "sites": [["Os", "2a", 0, 0, 0], ["Al", "4e", 0, 0, 0.3387]], "relaxed_in": "r²SCAN", "starting_structure": "a calculated one from the Materials Project"}, "values": {"electron_mass_mₑ": 0.68, "electron_masses_by_direction_mₑ": {"in the ab plane": 0.73, "along c": 0.6}, "electron_density_of_states_mass_mₑ": 1.7, "effective_density_of_conduction_states_at_300_K_per_cm3": 5.6e+19, "conduction_bottom_at": "near k = (0.31, 0.31, 1)", "distance_to_the_next_conduction_band_eV": 2.05, "hole_mass_mₑ": 0.24, "hole_masses_by_direction_mₑ": {"in the ab plane": 0.38, "along c": 0.14}, "hole_density_of_states_mass_mₑ": 0.68, "effective_density_of_valence_states_at_300_K_per_cm3": 1.4e+19, "valence_top_at": "near k = (0.22, 0.22, 0)", "distance_to_the_next_valence_band_eV": 2.4}, "ground_state": {"method": "r²SCAN", "program": "our DFT code", "energy_above_hull_meV_per_atom": 0, "magnetic_order": "none"}, "notes_on_the_results": {"notes": ["The gap of these bands, 0.46 eV, is well under HSE06's with spin–orbit coupling, 1.05, but HSE06 can overstate the gaps of such compounds, so either may be the nearer.", "The remaining notes are on the crystal's structure and ground state.", "An estimate puts this formula's other structure higher. It rests on a stored DFT result in VASP's r²SCAN+rVV10, shifted by a fit to the scale of our DFT code's r²SCAN. Only the shift depends on a structure that a learned potential relaxed."]}, "run_times": {"this_property": ["Our DFT code, r²SCAN single point with band energies, 6 runs (3 atoms, 512 k-points): from 4 s (bands at 2 k-points) to 6 s (bands at 320 k-points) on 4 vCPUs (AMD EPYC), summing to 32 s.", "BoltzTraP2, band interpolation and Boltzmann transport (3 atoms, 2 bands, 602 irreducible k-points): 8 s on 4 vCPUs (Intel Xeon).", "Together these used 2.7 vCPU-minutes."]}}